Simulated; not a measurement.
{"formula": "GaAl3P4", "space_group": "P-43m", "property": "infrared spectrum", "method": {"name": "r²SCAN, from the harmonic vibrations at Γ and the Born charges", "program": "dft", "known_error": "In our tests of r²SCAN on 200 measured infrared and Raman lines of 41 crystals, half of the frequencies were within 1.6% and nine in ten within 7%, soft ones worst, but no intensity was compared with a measurement."}, "notes": ["By symmetry, the optical modes are A1 + E, seen in Raman spectra alone; 4T2, seen in both Raman and infrared spectra; and 2T1, seen in neither.", "The lines are at their harmonic, transverse frequencies. Stability away from Γ wasn't calculated. Intensities are areas, averaged over directions and for a mole of the formula as it's written. A relative one has the largest as 100, and is null where symmetry forbids the line. Only the main shares of the kinetic energy are given. A line with no motion named may still stretch bonds.", "The remaining notes are on the crystal's structure and ground state.", "The gap in r²SCAN is typically 20 to 30% too narrow, by our tests."], "values": {"infrared_active_lines": 4, "strongest_line_cm-1": 439, "its_intensity_km_per_mol": 3308, "total_intensity_km_per_mol": 3703, "highest_polar_longitudinal_frequency_cm-1": 488, "lines": [{"frequency_cm-1": 127, "symmetry": "T2", "relative_intensity": 0, "raman_active": true, "kinetic_energy": "Ga 43%, P 32%, Al 26%"}, {"frequency_cm-1": 157, "symmetry": "T1", "relative_intensity": null, "raman_active": false, "kinetic_energy": "Al 54%, P 46%"}, {"frequency_cm-1": 323, "symmetry": "T2", "relative_intensity": 11, "raman_active": true, "kinetic_energy": "P 55%, Ga 32%", "motion": "stretches Ga–P"}, {"frequency_cm-1": 355, "symmetry": "A1", "relative_intensity": null, "raman_active": true, "kinetic_energy": "P 100%", "motion": "stretches Ga–P"}, {"frequency_cm-1": 366, "symmetry": "E", "relative_intensity": null, "raman_active": true, "kinetic_energy": "P 100%"}, {"frequency_cm-1": 415, "symmetry": "T1", "relative_intensity": null, "raman_active": false, "kinetic_energy": "P 54%, Al 46%", "motion": "stretches Al–P"}, {"frequency_cm-1": 417, "symmetry": "T2", "relative_intensity": 1, "raman_active": true, "kinetic_energy": "Al 77%, P 23%", "motion": "stretches Al–P"}, {"frequency_cm-1": 439, "symmetry": "T2", "relative_intensity": 100, "raman_active": true, "kinetic_energy": "Al 55%, P 45%", "motion": "stretches Al–P"}]}, "structure": {"cell": {"a": 5.474}, "sites": [["Ga", "1a", 0, 0, 0], ["Al", "3c", 0, 0.5, 0.5], ["P", "4e", 0.2502, 0.2502, 0.2502]], "relaxed_in": "r²SCAN", "starting_structure": "an ordered model of a disordered alloy, made by putting other elements into a structure from the Materials Project or the Crystallography Open Database and relaxing it with the learned potential PET-OMat"}, "ground_state": {"method": "r²SCAN", "program": "dft", "energy_above_hull_meV_per_atom": 3, "magnetic_order": "none"}, "notes_on_the_results": {"notes": ["The Born charges, as means over directions and each element's atoms, are 2.25 for Ga, 2.22 for Al and −2.23 for P. A flat surface's strongest phonon polariton, at which the permittivity is −1, lies at 482 cm⁻¹."]}, "run_times": {"this_property": ["r²SCAN DFPT Γ-point phonons, permittivity and Born charges with their ground state (8 atoms, 5×5×5 k-mesh, 5×5×5 k-mesh for the density and further k-points of its own for the field's response): 39 s on 4 vCPUs (Intel Xeon 6975P-C)."]}}